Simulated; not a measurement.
{"step": "CHNH* → CH* + NH*", "face": "η₂-CuAl(001)", "about": "Part of a network of reactions for the thermal atomic layer deposition of CuAl on itself. The slab was cut from the crystal at rev-vdW-DF2's lattice (a = 12.064, b = 4.085, c = 6.914 Å), and is 11.3 Å thick, with its lowest 70% of atoms held and Al and Cu outermost. That cell is monoclinic, with β = 124.9°. In rev-vdW-DF2 it had the lowest surface energy of 43 endings of 6 low-index faces that aren't polar, each in its smallest cell, at chemical potentials midway between those of the film's equilibria with its two neighbouring solids. In rev-vdW-DF2's tests of this slab with Cl, CO and an adatom, a finer k-mesh than the energies' moved an energy of adsorption by up to 0.02 eV (1.6%), a wider cell (where the site was the same) by 0.01 eV (1.1%), and more held layers by 0.05 eV (3.6%), where the percentages are of those energies' mean size. The film is taken to be this form of the crystal, though it may grow in another, or be amorphous.", "method": "Plane-wave PAW DFT in our DFT code. rev-vdW-DF2 made the structures and vibrations, from starts that learned potentials proposed, and r²SCAN+rVV10, optB88-vdW and RPBE are single points on those structures. optB88-vdW is close kin to rev-vdW-DF2, so their agreement shows little, and RPBE has no dispersion, so it binds large fragments too weakly. A star marks what is adsorbed. Each fragment is alone in its cell on a clean face, where a film that grows is crowded and rough. Energies are electronic, with no zero-point energy unless they say so. The slab is Al60Cu55, with its lowest 80 atoms held, in a cell of 1.23 nm² by 27.5 Å, with a dipole correction. Its k-mesh is 2×2 shifted for structures and 3×3 shifted for energies, which are extrapolated from a Gaussian smearing of 0.2 eV. Each energy had a search for lower electronic states. rev-vdW-DF2's also tested for a magnet, and the other methods have spin only where it found one. Wavenumbers are with the slab held still, so by the reduced mass the stretch of a bond to one of its atoms is too low, by up to about half where that atom is much the lighter. Reactants and products are each at their lowest found, and apart, from runs that aren't among those timed here. Atoms count as bonded within 1.22 times the sum of their covalent radii plus 0.1 Å, and hollows of different stacking aren't told apart.", "search": "The learned potential PET-MAD began 18 scans and 40 guesses with the bonds half made, and refined the lowest, which it also tried at 24 other places. Another learned potential climbed from 32 copies of the lowest tops. DFT tried 3 of the lowest paths, and a lower one may exist. Moves between sites and conformers are taken to be faster than the step. One calculator jumped between all these structures, which is the likely cause of any warning on its trajectory's energy.", "known_errors": ["Against 15 barriers of small molecules on Ru, Rh, Ir and NiAl, derived from measurements (three are those of functionals that match molecular beams, one of them RPBE), the mean absolute error was 0.41 eV (46% of the mean size) in rev-vdW-DF2, 0.50 (55%) in r²SCAN+rVV10, 0.35 (39%) in optB88-vdW and 0.16 (18%) in RPBE. On average rev-vdW-DF2 put the 7 from the gas 0.56 eV (77%) too low, the 5 splittings on the surface 0.29 eV (31%) too low and the 3 recombinations 0.28 eV (22%) too high. In rev-vdW-DF2, 29 differences between them of over 0.2 eV (0.87 on average) were 58% off, and 86% had the right sign. So rev-vdW-DF2 missed our pass mark (0.2 eV and 25%, with differences under 50% off and 85% right in sign). RPBE met it. Trends between faces are barely tested. No measured case had a halogen, a precursor or a large ligand, or was on Mo or a silicide.", "A random 162 steps were searched again on PET-MAD alone, about three times as hard and from another seed. In rev-vdW-DF2 its top was over 0.1 eV lower (about 14% of a typical barrier) in 24, and that much higher in 11. Only 10 of the lower ones were converged saddles that lead to the products, and those were at most 0.5 eV lower.", "As a test of the program alone, VASP made r²SCAN+rVV10 single points on the same structures for 1099 steps of smaller fragments without spin. Its barriers differed from our DFT code's by a mean 0.004 eV (0.6% of their mean size), and by at most 0.03."], "outcome": "The top is a saddle that was converged on DFT's forces, with a negative curvature along its mode. DFT relaxations from its two sides gave the structures before and after it. Those could stop at 0.05 eV/Å, so either may be a shelf and no true minimum.", "top_above_the_reactants_eV": {"rev-vdW-DF2": 1.59, "r²SCAN+rVV10": 1.72, "optB88-vdW": 1.51, "RPBE": 1.73, "range": "0.22 eV, 13% of their mean size (0.21 eV without RPBE)"}, "reaction_energy_eV": {"rev-vdW-DF2": 0.12, "r²SCAN+rVV10": 0.13, "optB88-vdW": 0.04, "RPBE": 0.22, "range": "0.18 eV, 141% of their mean size (0.09 eV without RPBE)", "signs": "agree"}, "rates": {"about": "By transition-state theory, at kT/h over the highest in free energy of the top and the two sides, with no tunnelling, diffusion or count of equivalent paths. Where two fragments meet, a constant is per site, and is to be multiplied by both coverages. The adsorbate's atoms vibrate harmonically on a rigid slab, with imaginary modes and those under 50 cm⁻¹ raised to that, which understates the entropy of what is loosely bound.", "°C": [200, 300, 400], "forward": {"rev-vdW-DF2_zero_point_change_to_the_top_eV": -0.14, "rev-vdW-DF2_prefactor_over_the_top_at_300_°C_per_s": "8.7e+12", "log10_rate_constant_per_s": {"rev-vdW-DF2": [-2.6, 0.2, 2.1], "r²SCAN+rVV10": [-4.0, -0.9, 1.2], "optB88-vdW": [-1.8, 0.9, 2.7], "RPBE": [-4.2, -1.1, 1.1], "range": [2.4, 2.0, 1.6], "range_without_RPBE": [2.2, 1.8, 1.5]}}, "backward": {"rev-vdW-DF2_zero_point_change_to_the_top_eV": -0.03, "rev-vdW-DF2_prefactor_over_the_top_at_300_°C_per_s": "7.6e+12", "log10_rate_constant_per_s": {"rev-vdW-DF2": [-2.5, 0.2, 2.1], "r²SCAN+rVV10": [-3.8, -0.8, 1.2], "optB88-vdW": [-2.6, 0.2, 2.1], "RPBE": [-2.9, -0.1, 1.8], "range": [1.3, 1.0, 0.9], "range_without_RPBE": [1.3, 1.0, 0.9]}}}, "in_rev-vdW-DF2": {"apart": {"CHNH*": "C to 1 Al; N to 1 Al", "CH*": "C to 2 Al and 2 Cu", "NH*": "N to 2 Al"}, "along_the_path": {"before": {"eV_against_the_top_on_the_structures_mesh": -1.34, "parting_C1–N3_Å": 1.51, "bonded": "C to 1 Al and 1 Cu; N to 2 Al"}, "top": {"eV_against_the_top_on_the_structures_mesh": 0.0, "parting_C1–N3_Å": 2.65, "bonded": "C to 1 Al and 1 Cu; N to 2 Al"}, "after": {"eV_against_the_top_on_the_structures_mesh": -1.56, "parting_C1–N3_Å": 4.16, "bonded": "C to 2 Al and 2 Cu; N to 2 Al"}}, "at_the_top": {"bonds_to_the_slab_Å": {"C1–Cu(s)": [1.9], "C1–Al(s)": [1.91], "N3–Al(s)": [1.88, 1.88]}, "own_bonds_Å": {"C1–H2": 1.1, "N3–H4": 1.02}, "bader_charge_e": -2.38, "bader_charges_e": {"C1": -1.03, "H2": 0.06, "N3": -1.75, "H4": 0.35}, "work_function_eV": {"clean": 4.09, "with_it": 4.04}, "d_band_centre_of_the_bonded_atoms_when_clean_eV": -3.45, "largest_move_of_a_slab_atom_Å": 0.63, "wavenumbers_cm-1": "230i 144 256 471 491 506 558 596 703 866 3030 3402", "structure_Å": "C1 0.00 0.00 1.31; H2 0.04 -0.18 2.39; N3 2.50 0.89 1.41; H4 2.67 0.95 2.42; Cu(s) 0.27 -1.27 -0.07; Al(s) -0.78 1.31 0.16; Al(s) 2.49 2.38 0.26; Al(s) 2.68 -0.65 0.35"}}, "run_times": ["a search for a fragment's poses with the learned potential PET-MAD (119 atoms): 173 s on 16 vCPUs (AMD EPYC).", "a search for a step's saddles with the learned potential PET-MAD (119 atoms): 750 s on 16 vCPUs (Intel Xeon).", "rev-vdW-DF2 search for a saddle and its ends in our DFT code, with the learned potential PET-MAD choosing the steps, 2 runs (119 atoms): 1,137 to 1,768 s each on 16 vCPUs (Intel Xeon).", "rev-vdW-DF2 relaxation of a slab in our DFT code (115 atoms): 109 s on 16 vCPUs (Intel Xeon).", "rev-vdW-DF2 single point on a slab in our DFT code, with a search for lower electronic states, 3 runs (115 to 119 atoms): 61 to 696 s each on 16 vCPUs (AMD EPYC, Intel Xeon).", "r²SCAN+rVV10 single point on a slab in our DFT code, with a search for lower electronic states, 2 runs (115 to 119 atoms): 171 to 234 s each on 16 vCPUs (AMD EPYC).", "optB88-vdW single point on a slab in our DFT code, with a search for lower electronic states, 2 runs (115 to 119 atoms): 95 to 266 s each on 16 vCPUs (AMD EPYC, Intel Xeon).", "RPBE single point on a slab in our DFT code, with a search for lower electronic states, 2 runs (115 to 119 atoms): 43 to 116 s each on 16 vCPUs (AMD EPYC, Intel Xeon).", "searches for saddles and their ends with a learned potential, and not DFT (119 atoms): 22 s on one shared H100.", "rev-vdW-DF2 force constants of an adsorbate by finite differences in our DFT code (119 atoms): 585 s on 16 vCPUs (AMD EPYC)."]}